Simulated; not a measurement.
{"film": "amorphous In–Ga oxide (In:Ga = 2:1)", "defect": "an oxygen vacancy", "method": "Plane-wave PAW DFT in VASP 6.6.1, with the potentials In_d, Ga_d_GW, Zn, O and H, at 450 eV, in a periodic amorphous cell of about 72 metal atoms, made self-consistent at the one k-point (¼, ¼, ¼). Each run begins with a rough one in PBEsol, which in a charged cell gives a BRMIX warning, as it starts from neutral atoms. Every run is a single point at a structure that r²SCAN relaxed in our DFT code, in a cell that a learned potential had quenched. A defect's structure is a minimum from a search about one site. It needn't be the lowest there, nor its charge the stable one. The cell has one defect for about 100 O, and a uniform background cancels any charge. Its O are matched to the perfect film's by the least movement, which also names any vacant site, and a distance from the defect is from the nearest of that site and its H. r²SCAN and LAK are meta-GGAs, and HSE06 is a screened hybrid. A quadrupole coupling, as NMR sees it, is C_Q = eQV_zz/h, where V_zz is the largest principal value in size of the electric field gradient at the nucleus, with the atoms at rest and no spin. η is that tensor's asymmetry, from 0 to 1, and near 1 the sign of C_Q means little. Q is 2.85783 for ²H, −25.58 for ¹⁷O, 772 for ¹¹⁵In, 107 for ⁷¹Ga and 122 for ⁶⁷Zn, in mb (Pyykkö, Mol. Phys. 116, 1328, 2018), the last good to 8%. The cores are frozen, so their polarisation is left out. The atoms described are any H, any hydroxyl's O, the nearest metal to any H on metal and, where electrons are trapped, the nearby metal or pair of metals whose spheres gain most s electrons in r²SCAN. Beside an H, those must also match the metals that hold the electrons in our DFT code. If that leaves no O or no metal, the most changed one is added, which is that within 4 Å whose 1s level the defect moves most, up or down. In, Ga and Zn count as bonded to O within 2.65, 2.35 and 2.5 Å, and to H within 2.45, 2.2 and 2.25, and H to O within 1.3.", "film's_making": "The film is modelled by 8 cubic, periodic and stoichiometric cells of 180 atoms, with no surface and no hydrogen of their own. A learned potential cooled each from a melt, at 10 K/ps from 1,900 to 700 K, at no pressure. r²SCAN relaxed the cells to zero pressure, though a cube keeps a shear stress of about 1 GPa, and aged them: it put a vacancy (neutral, and +2) or a proton at each O, or a hydride beside each metal atom, relaxed, undid that and relaxed again, and kept any form that was over 0.04 eV lower with no O–O or metal–metal bond. A wider search can still find lower ones. A sputtered or ALD film isn't made so, and its structure may differ.", "known_errors": "Against PySCF's r²SCAN with all electrons in 11 small molecules, the gradients at In, Ga and Zn were on average 10 to 12% too small with the usual potentials, and 2 to 4% with semicore ones, which free the next s and p shells. With either they were about 4% too small at O, and 3% too large at H. In four cells of amorphous InGaZnO₄, semicore potentials raised In's by 10%, Ga's by 9% and Zn's by 4%. No value here is corrected for that. In five defects' cells with the usual potentials, a cutoff of 600 eV or four k-points moved an element's in r²SCAN by under 1% on average. No larger cell was tried, and no second code has repeated a film.", "lab_check": "Against seven measured couplings of Zn, Ga and O in crystalline oxides and hydroxides, r²SCAN's median miss was 20%, which misses our bar of 15%, LAK's 20% and HSE06's 18%. r²SCAN's were 20 to 26% too small at three Ga, 43% at the one Zn, and up to 17% too large at three O. With semicore potentials, which we tried afterwards, its median miss was 18%. We found none at In or H, or in a film.", "series": "Quadrupole couplings: oxygen vacancies in amorphous In–Ga oxide (In:Ga = 2:1)", "cell": {"name": "cell 1, site 177", "atoms_with_no_defect": "In48 Ga24 O108", "side_Å": 13.25, "film's_density_g/cm³": 6.44}, "charge": "+2", "metals_about_the_vacant_site_in_the_perfect_film": "In3Ga", "atoms_within_4_Å_of_the_defect_or_described_below,_by_their_numbers_in_this_cell,_xyz_in_Å": "the vacant site: 0.00 0.00 0.00; O 106: 1.32 -0.53 1.21; Ga 69: 0.66 -1.95 0.21; O 122: -1.01 -1.89 -0.53; In 25: -1.78 -0.13 -1.58; In 34: 2.25 1.23 0.63; O 111: 1.14 2.49 -0.70; O 129: -0.07 -0.12 -2.83; O 83: -2.01 1.86 -1.09; O 131: 1.85 -2.09 -1.19; Ga 63: -0.60 2.96 -0.97; O 75: -2.25 0.28 2.25; O 87: 1.10 1.93 2.42; In 9: -0.92 1.73 2.67; Ga 71: 1.09 -1.52 -2.79; O 172: -0.98 3.20 0.98; Ga 56: 1.56 -1.07 3.00; O 151: -0.18 -1.83 3.13; O 127: -3.67 -0.04 -0.41; O 158: 0.99 -3.42 1.31; O 72: 3.52 1.28 -1.04; Ga 60: -1.99 -1.32 3.13", "nuclei": [{"nucleus": "¹⁷O of atom 106", "is": "the most changed O within 4 Å", "neighbours_(and_how_many_O_each_metal_has)": "Ga at 1.86 Å (4 O), Ga at 1.88 Å (4 O), In at 2.08 Å (5 O)", "from_the_defect_Å": 1.87, "in_the_perfect_film": "Ga at 1.81 Å (4 O), Ga at 1.96 Å (5 O), In at 2.08 Å (6 O)", "moved_from_there_Å": 0.8, "in_the_perfect_film_in_r²SCAN": {"C_Q_MHz": 4.86, "η": 0.33}, "C_Q_MHz": {"r²SCAN": 5.99, "LAK": 5.54, "HSE06": 6.23}, "η": {"r²SCAN": 0.14, "LAK": 0.17, "HSE06": 0.13}}, {"nucleus": "⁷¹Ga of atom 60", "is": "the most changed metal within 4 Å", "neighbours": "O at 1.81, 1.83, 1.85 and 1.88 Å; nearest metal In at 3.20 Å", "from_the_defect_Å": 3.94, "in_the_perfect_film": "O at 1.82, 1.83, 1.86 and 1.90 Å; nearest metal Ga at 3.12 Å", "moved_from_there_Å": 0.07, "in_the_perfect_film_in_r²SCAN": {"C_Q_MHz": 15.9, "η": 0.8}, "C_Q_MHz": {"r²SCAN": -11.1, "LAK": -11.2, "HSE06": -11.5}, "η": {"r²SCAN": 0.5, "LAK": 0.52, "HSE06": 0.5}}], "other_atoms_within_4_Å": {"columns": "the atom (and its neighbours), its distance from the defect in Å, C_Q in MHz in the perfect film in r²SCAN, the same here in r²SCAN, LAK and HSE06, and η here in r²SCAN", "rows": ["Ga 69 (4 O, was 5 O) 2.07 12.2 -12.5 -12.5 -13.0 0.34", "O 122 (In2Ga, was In3Ga) 2.21 -2.79 3.64 3.40 -3.83 0.99", "In 25 (6 O, was 7 O) 2.39 130 203 201 213 0.79", "In 34 (5 O, was 6 O) 2.65 -202 -189 -186 -200 0.90", "O 111 (In2Ga) 2.83 4.34 4.33 4.01 4.60 0.59", "O 129 (In2Ga) 2.84 5.18 5.13 4.63 5.46 0.29", "O 83 (In2Ga, was In3Ga) 2.94 3.04 6.01 5.67 6.22 0.28", "O 131 (InGa2) 3.04 4.32 3.86 3.56 4.06 0.33", "Ga 63 (4 O, was 5 O) 3.17 24.3 30.5 31.1 31.5 0.27", "O 75 (In2Ga, was In3Ga) 3.20 -2.63 5.51 5.10 5.77 0.48", "O 87 (In4) 3.28 -1.52 3.23 3.08 3.35 0.83", "In 9 (5 O) 3.31 183 -296 -293 -314 0.03", "Ga 71 (4 O) 3.36 25.9 24.9 24.8 25.7 0.12", "O 172 (In2Ga2) 3.49 3.30 3.41 3.23 3.55 0.69", "Ga 56 (4 O) 3.54 -24.0 22.1 22.1 22.7 0.48", "O 151 (Ga3) 3.63 5.32 6.05 5.72 6.22 0.60", "O 127 (In4) 3.70 1.97 2.92 2.68 3.11 0.35", "O 158 (InGa3) 3.79 -1.87 -2.42 -2.30 -2.53 0.66", "O 72 (In3Ga) 3.88 1.63 -1.20 -1.15 -1.26 0.37"]}, "run_times": ["r²SCAN ground state, with core levels and field gradients, in VASP, 2 runs (179 to 180 atoms): 793 to 1,201 s each on 16 vCPUs (AMD EPYC).", "LAK ground state, with core levels and field gradients, in VASP (179 atoms): 801 s on 16 vCPUs (Intel Xeon).", "HSE06 ground state, with core levels and field gradients, in VASP (179 atoms): 3,181 s on 16 vCPUs (AMD EPYC)."]}